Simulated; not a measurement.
{"formula": "Tl4S3", "space_group": "P2_1/c", "property": "spin–orbit splittings at the band edges", "method": {"name": "r²SCAN with spin–orbit coupling", "program": "dft", "known_error": "In our tests on 11 semiconductors with no atom heavier than tellurium, r²SCAN's split-off energies were typically 5% under the measured ones (in Carrier and Wei, arXiv:cond-mat/0403409), while its gaps are usually too narrow, and its spin splittings have had only one test against measurement (Sakano et al., arXiv:1205.3005)."}, "notes": ["The bands, and so the gap, were made self-consistent with spin–orbit coupling, with no atom moved.", "The crystal has an inversion, which with time reversal keeps every level twofold, so no band's spins are split.", "Coordinates of k are in the reciprocal axes of the conventional cell.", "The remaining notes are on the crystal's structure and ground state.", "Without spin–orbit coupling, a narrow gap in r²SCAN+rVV10 of a compound of Sb, Te, Hg or Tl can be too wide as well as too narrow."], "structure": {"cell": {"a": 7.712, "b": 12.999, "c": 7.97, "beta": 103.59}, "sites": [["Tl", "4e", 0.0542, -0.001, 0.2842], ["Tl", "4e", 0.16, 0.2309, 0.034], ["Tl", "4e", 0.3783, 0.6854, 0.5893], ["Tl", "4e", 0.3846, 0.5579, 0.2064], ["S", "4e", 0.0559, 0.7502, 0.2674], ["S", "4e", 0.2674, 0.0448, 0.034], ["S", "4e", 0.409, 0.1421, 0.553]], "relaxed_in": "r²SCAN+rVV10", "starting_structure": "a measured one from the Crystallography Open Database"}, "values": {"r²SCAN_gap_without_the_coupling_eV": 1.03, "r²SCAN_gap_with_the_coupling_eV": 0.97, "valence_top_at": "near k = (0.13, 0, 0.08)", "conduction_bottom_at": "near k = (0.21, 0, 0.04)", "valence_spin_splitting_meV": 0, "valence_spin_splitting_coefficient_α_eV_Å": 0, "conduction_spin_splitting_meV": 0, "conduction_spin_splitting_coefficient_α_eV_Å": 0}, "ground_state": {"method": "r²SCAN+rVV10", "program": "dft", "energy_above_hull_meV_per_atom": 0, "magnetic_order": "none"}, "notes_on_the_results": {"notes": ["Without the coupling, neither edge is a threefold level that lies clear of the other bands, so no split-off energy is given."]}, "run_times": {"this_property": ["r²SCAN single point (28 atoms, 12 k-points): 15 s on 4 vCPUs (AMD EPYC).", "r²SCAN single point (28 atoms, 63 k-points): 16 s on 16 vCPUs (AMD EPYC).", "r²SCAN single point with band energies, 5 runs (28 atoms, 12 k-points): from 9 s (bands at 10 k-points) to 29 s (bands at 70 k-points) on 16 vCPUs (AMD EPYC), summing to 91 s.", "r²SCAN+SOC single point with band energies (28 atoms, 12 k-points, with a search for the band edges over many further k-points): 29 s on 16 vCPUs (AMD EPYC).", "Together these used 37 vCPU-minutes."]}}